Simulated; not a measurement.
{"formula": "Zr", "space_group": "R-3m", "property": "optical response and colour of a metal", "method": {"name": "r²SCAN", "program": "dft", "known_error": "In our tests on 21 metals, its reflectance near 633 nm missed the measured one by 4 percentage points in the median, but by 19 to 28 in copper, TiN and AuAl₂, and in an earlier test by 38 in VN."}, "notes": ["The spectrum is that of independent particles, without local fields or spin–orbit coupling. The free electrons' damping isn't calculated, but taken as 0.1 eV. The transitions between bands are smeared by 0.1 eV, and their lifetimes, which would smooth peaks and dips, are left out.", "A reflectance is a flat surface's at normal incidence, and the colour is that of its mirror reflection in daylight. They and ε are means over polarisations. The film is free-standing and has that mean ε, and the sunlight is AM1.5G. The sphere is far smaller than the wavelength, and a value for a range is a mean over photon energy.", "The lowest plasmon is taken as the first energy at which ε₁ rises through zero with an ε₂ under 2, or under 5 if that zero is sharp. The strongest peak of energy loss can lie far higher. Over 8 eV ε₁ often grazes zero, so the plasmon can be many eV wide, and another zero could have counted. Its energy hasn't been tested against measurement."], "values": {"unscreened_plasma_energy_of_free_electrons_eV": 4.36, "least_unscreened_plasma_energy_over_polarisations_eV": 3.95, "polarisation_of_plasmon_and_onset": "across c", "lowest_plasmon_eV": 9.41, "interband_onset_eV": null, "reflectance_percent": {"450 nm": 59, "550 nm": 59, "633 nm": 60, "650 nm": 60}, "permittivity_at_633_nm": {"ε1": -2.1, "ε2": 24}, "interband_ε2": {"0.5 eV": 66, "0.75 eV": 67, "1 eV": 53, "1.25 eV": 35, "1.5 eV": 27, "2 eV": 24, "3 eV": 15, "5 eV": 7.5}, "plasmonic_quality_−ε1/ε2_at_633_nm": 0.09, "colour_CIELAB": {"L*": 81, "a*": 1, "b*": 1, "C*": 1}, "sunlight_absorbed_by_an_opaque_piece_percent": 36, "daylight_through_a_10_nm_film_percent": 19, "width_of_hyperbolic_range_eV": 0.0, "absorption_of_a_small_sphere_in_water_um2_per_um3": {"400 to 700 nm": 13, "700 to 1350 nm": 4.2}, "mean_interband_ε2_from_800_to_2500_nm": 49}, "structure": {"cell": {"a": 3.239, "c": 23.323}, "sites": [["Zr", "3a", 0, 0, 0], ["Zr", "6c", 0, 0, 0.2229]], "relaxed_in": "r²SCAN", "starting_structure": "a calculated one from the Open Quantum Materials Database"}, "ground_state": {"method": "r²SCAN", "program": "dft", "energy_above_hull_meV_per_atom": 43, "magnetic_order": "none"}, "notes_on_the_results": {"notes": ["The free electrons' plasma energy is 4.36 eV (4.6 across c and 3.9 along c). The plasmon is given for light polarised across c, where the crystal conducts best. That polarisation's ε₁ first rises through zero at 1.38 eV, but with an ε₂ of 29 that is too damped to count as a plasmon. The lowest zero that is sharp, or has little loss, is the plasmon at 9.41 eV.", "For light polarised across c, the ε₂ of the transitions between bands is already over 1 at 0.3 eV, the lowest energy that is looked at, so no onset is given. A clear window, in which it stays under 1 just above the plasmon, is looked for only where the plasmon lies under 5 eV.", "At 633 nm, by axis, ε is 2.5 + 26i across c and −11 + 19i along c. Depending on the polarisation, it reflects 56% across c and 66% along c, a contrast of 10 points.", "The absorption of a small sphere of it in water has no strong, clear peak between 0.5 and 5 eV, but rises to 69 μm² per μm³ by 5 eV. The sphere's plasmon needs ε₁ near −3.5 and a small ε₂.", "From 0.39 eV to 0.76 eV, ε₁ is negative for one polarisation and positive for another, and that is the widest of several such stretches. But to count as hyperbolic it has to be larger in size than ε₂ in both, and no such range is 0.05 eV wide. Within that stretch it comes nearest at 0.48 eV, where ε is −49 + 64i across c and 28 + 116i along c.", "The remaining notes are on the crystal's structure and ground state.", "Another structure of this formula, a measured one (COD 9008523) in space group P6_3/mmc, lies 31 meV per atom below the crystal."]}, "run_times": {"this_property": ["r²SCAN single point with independent-particle optics (3 atoms, 1,024 k-points, 55 bands, k·p interpolation between the k-points): 35 s on 4 vCPUs (AMD EPYC)."]}}